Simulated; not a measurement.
{"formula": "Ba3Lu4O9", "space_group": "R3", "property": "point defect", "of": {"defect": "Cl on O's site", "site": ["O", "9b", 0.1134, 0.7646, 0.4683]}, "method": {"name": "r²SCAN supercell at one k-point, searched from several starting structures in PBEsol, relaxed in VASP, given its energies by single points in our DFT code, corrected for its size, and set against HSE06's band edges, with VASP's changes of energy in a larger supercell of 176 atoms", "program": "VASP 6.6.1 for the supercells' structures, with our DFT code for their energies, our DFT code for the band edges and the permittivity, and pydefect 0.10.1 for the correction", "known_error": "Twenty donors' levels were 0.15 eV from measured ones on average, but the seven deeper than 0.1 eV were 0.4 off and the worst 1.4; formation energies were 0.5 eV off for Schottky and Frenkel pairs, nearly all in halides, and a like calculation of neutral oxygen vacancies was 0.8 eV off; those tests had no larger supercell. All those tests but the oxygen vacancies' had VASP's energies for the supercells, and not our DFT code's. The cells weren't relaxed again in our DFT code, which would usually change the energies only slightly."}, "notes": ["Only the nearest neighbours are listed, so longer bonds may be left out. An element's sites are numbered in the order in which the structure lists them. HSE06 often makes so wide a gap too narrow, by a few tenths of an eV or, in the widest, by over 2 eV, so levels may lie further from one edge or both than is given, and one just inside the true gap may be missed. The edges' error also passes into the formation energies of charged states, and of those with a shallow or localised carrier.", "The remaining notes are on the crystal's structure and ground state.", "The gap in r²SCAN is typically 20 to 30% too narrow, by our tests."], "caution": "Some of these results are doubtful; see the notes after them.", "structure": {"cell": {"a": 5.999, "c": 24.866}, "sites": [["Ba", "3a", 0, 0, 0], ["Ba", "3a", 0, 0, 0.1617], ["Ba", "3a", 0, 0, 0.5829], ["Lu", "3a", 0, 0, 0.2987], ["Lu", "3a", 0, 0, 0.4233], ["Lu", "3a", 0, 0, 0.7373], ["Lu", "3a", 0, 0, 0.8623], ["O", "9b", 0.0009, 0.5412, 0.5808], ["O", "9b", 0.0137, 0.443, 0.0247], ["O", "9b", 0.1134, 0.7646, 0.4683]], "relaxed_in": "r²SCAN", "starting_structure": "a calculated one from the Materials Project"}, "values": {"host_band_gap_eV": 5.0, "stable_charges": [1, 0], "further_charges_may_be_stable": true, "transition_levels": [{"charges": "+1/0", "above_valence_band_eV": null, "below_conduction_band_eV": null}], "formation_energy_with_fermi_level_at_valence_band_top_eV": {"+1": -1.7, "0": null}, "formation_energy_with_fermi_level_in_mid_gap_eV": 0.79, "growth_for_these_energies": {"favours_the_defect": "most", "chemical_potentials_from_elements_at_0_K_eV": {"Cl": -4.72, "O": -5.71}, "in_equilibrium_with": ["elemental Ba", "solid BaLu₂O₄ from the Materials Project", "solid Ba₂LuO₃Cl (structure by analogy)"]}}, "ground_state": {"method": "r²SCAN", "program": "our DFT code", "energy_above_hull_meV_per_atom": 0, "magnetic_order": "none"}, "notes_on_the_results": {"notes": ["Charges from +1 to −1 were calculated, in a supercell of 64 atoms whose images lie 10.8 Å apart. There, at one mean-value k-point, away from Γ, VASP relaxed 40 defect structures with PBEsol, and then, with r²SCAN, the best at each charge that the defect held. A relaxation stops, often at its first step in the second functional, once it is predicted to gain under 4 meV more in the first or 8 meV in the second, and that gain is counted. One that runs out of steps may have up to 50 meV left. The size correction (after Kumagai and Oba) uses a static permittivity of 19 to 45 by axis. Each of three sites of O had its own search through the charges. The numbers here are for the site O3, on which the defect costs least in PBEsol at a charge of +1.", "Aligned by the mean electrostatic potential, HSE06's valence-band top lies 0.93 eV below r²SCAN's, and its conduction-band bottom 0.14 eV above r²SCAN's, whose gap is 3.92 eV with the supercell's settings. Unless it is said below, a deep level stays put while those edges move, so its depth changes by that edge's shift.", "The formation energies and levels are from single points in our DFT code with r²SCAN, at the same k-point, on the structures that VASP relaxed: the perfect cell's and the defect's at charges of +1, 0 and −1. The elements' energies are our DFT code's too, as the chemical potentials are. The structures, the spins, the orbitals that decide which states count, the trapped electron's binding, the band masses and the changes in the larger supercell are VASP's. So are r²SCAN's own gap and band edges above. Any other structure's energy is VASP's, plus the two codes' difference at the nearest of those charges.", "With r²SCAN, VASP also relaxed the states that are stable or nearly so in a larger supercell, of 176 atoms whose images lie 15.0 Å apart, and corrected them likewise. That changed their energies by +0.06 eV at +1. The results include those changes, while the structures and any other state's energy are the first cell's. Counting from the valence-band top, the first cell alone gave (+1/0) not settled.", "The level (+1/0) isn't settled: at a charge of 0, the search for a trapped electron found only one that has at most a quarter of its orbital on any one atom, and whose depth this method can't give. Such a carrier can still be a small polaron that one atom shares with its neighbours. By r²SCAN or r²SCAN+rVV10, with the self-interaction taken out, most that we examined had over two thirds of their orbital on seven atoms. It isn't known whether the defect can turn negative.", "At a charge of +1, it has 3 Lu at 2.52 to 3.01 Å, 3 Ba at 2.97 to 3.33 Å and 3 O at 2.97 to 3.03 Å, where O had 3 Lu at 2.16 to 2.33 Å, 2 Ba at 2.72 to 3.43 Å and 3 O at 2.85 to 3.20 Å, and lies 0.6 Å off the site.", "The levels on the other sites are only for information, and are from r²SCAN's energies in the first supercell, counted from HSE06's valence-band top. On O2 it costs 0.04 eV more in mid-gap, and has (+1/0) not settled. On O1 it costs 0.49 eV more in mid-gap, and has (+1/0) at 4.55 eV. So a lower state on another site may have been missed.", "These further numbers aren't settled. A state at a charge of 0 isn't counted, since a carrier might trap itself more deeply. If it is counted, then by r²SCAN's own states, at +1, 0 and −1, (+1/0) lies 0.66 eV below the conduction-band bottom. At a charge of 0 the search for a trapped electron found one that is bound by 0.84 eV, but only 20% of it lies on its leading atom. The distortion that traps the electron costs 0.90 eV, so that its light would peak at 3.25 eV.", "These numbers aren't settled, and are only for information. With the Fermi level at the valence-band top, the formation energy came out at 3.28 eV or less at a charge of 0. A bound isn't a run's energy, but that of the next charge with a weakly bound carrier added.", "Cl₂ and O₂ are taken as no richer than at 1000 K and 1 bar, and all else is at 0 K. With the Fermi level less than 1.70 eV above the valence-band top its energy is below zero, so it would form until it had pushed the Fermi level back. The supercell's shape and volume were held, and the strain around this Cl reaches its images, so the formation energies may be too high or too low."]}, "run_times": {"this_property": ["Our DFT code, r²SCAN single point, 5 runs: from 20 s (16 atoms, 49 k-points) to 2.5 min (64 atoms, 1 k-point, spin-polarised) on 4 vCPUs (Intel Xeon), summing to 6.0 min.", "Our DFT code, HSE06 single point with band energies (16 atoms, 25 k-points, bands at 5 k-points): 68 s on 16 vCPUs (AMD EPYC).", "Our DFT code, r²SCAN single point with band energies (16 atoms, 81 k-points, bands at 4 k-points): 38 s on 4 vCPUs (Intel Xeon Platinum 8175M).", "Our DFT code, r²SCAN DFPT Γ-point phonons, permittivity and Born charges with their ground state (16 atoms, 49 k-points, further k-points of its own for the field's response): 44 s on 16 vCPUs (AMD EPYC).", "pydefect, finite-size charge corrections, 49 runs: 2 to 3 s each on 4 vCPUs, summing to 2.0 min.", "Its runs, timed or not, include those on the perfect crystal, and any on an element, but not those behind its hull of competing phases."]}}